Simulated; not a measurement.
{"formula": "Gd9Bi5O5", "space_group": "P4/n", "property": "altermagnetism and spin splitting", "method": {"name": "r²SCAN", "program": "The DFT code and BoltzTraP2 26.3.1", "known_error": "Its classing of a given order agreed with a second analysis for all 137 antiferromagnets in our tests, and r²SCAN overstated the largest splitting by 40% in the one metal that we set against photoemission (Yang et al., arXiv:2405.12575)."}, "notes": ["These values belong to the calculated collinear order, which may well not be the real one, and another order would have others.", "The remaining notes are on the crystal's structure and ground state.", "r²SCAN can choose the wrong magnetic order in a metal."], "caution": "The crystal's structure or ground state is in some doubt; see the notes after the results.", "structure": {"origin_choice": 2, "cell": {"a": 10.086, "c": 9.049}, "sites": [["Gd", "2c", 0.25, 0.25, 0.1768], ["Gd", "8g", 0.0239, 0.1673, 0.5022], ["Gd", "8g", 0.0445, 0.6449, 0.1617], ["Bi", "2c", 0.25, 0.25, 0.8172], ["Bi", "8g", 0.0549, 0.6545, 0.8013], ["O", "2c", 0.25, 0.25, 0.4349], ["O", "8g", 0.0237, 0.6294, 0.414]], "relaxed_in": "r²SCAN", "starting_structure": "a guess, made by putting other elements into another crystal's structure, and relaxing or resizing it with learned potentials"}, "values": {"is_altermagnet": true, "largest_spin_moment_within_a_sphere_μB": 6.91, "wave_type": "d", "mean_splitting_in_the_top_1_eV_of_filled_states_eV": 0.01, "mean_splitting_in_the_bottom_1_eV_of_empty_states_eV": 0.005, "largest_splitting_in_those_filled_states_eV": 0.078, "largest_spin_polarisation_of_a_current_percent": null, "is_clearly_below_other_sorts_of_order": false, "best_other_order_less_best_altermagnet_meV_per_magnetic_atom": -0.1}, "ground_state": {"method": "r²SCAN", "program": "dft", "energy_above_hull_meV_per_atom": 0, "magnetic_order": "antiferromagnetic", "kind_of_order_is_decided_in_this_method": false}, "notes_on_the_results": {"notes": ["In the calculated order, spins are parallel out to 3.41 Å, and opposed in half of the Gd2–Gd2 pairs at 3.43 Å and in half of the Gd2–Gd3 pairs at 3.65 Å. An element's sites are numbered as they come in the structure. The real crystal's pattern can be another.", "It is an altermagnet, of d-wave type. No translation or inversion takes one spin's atoms to the other's, but a glide reflection does. So the two spins' bands are split, with a sign that changes across two surfaces through Γ. Of the orders that were searched, the best that isn't an altermagnet lies within 4 meV per Gd of it, which is too close to rank. An order that alternates from cell to cell is no altermagnet. For each of the 7 distinct ways to double the cell, the one that is most like this order was also run, with no atom moved from this order's own relaxed structure. The lowest of those, which alternates across the (101) planes, lies within 4 meV per Gd of it, which is too close to rank. The energy that is given for the best other order counts the lowest of the doubled cells too.", "The splittings leave out spin–orbit coupling, and are between each band and the same band of the other spin at its k-point. A mean splitting is over a mesh of 251 k-points that is skewed to keep off the planes where symmetry allows no splitting. The largest splitting found in the top 1 eV of the filled states is 0.078 eV, between −0.08 and 0.00 eV from the Fermi level, at a point near k = (0.06, 0.21, 0.33). Bands are paired in order of energy, which understates a splitting where they cross. By BoltzTraP2, at 300 K and with one relaxation time for both spins, a current is polarised by 3% at most, which is less than the k-mesh resolves. Here k is in the reciprocal axes of the conventional cell.", "The remaining notes are on the crystal's structure and ground state.", "The magnetic order is undecided, since the lowest states are too close to rank with confidence."]}, "run_times": {"this_property": ["r²SCAN single point with band energies (38 atoms, 96 k-points, bands at 125 k-points, spin-polarised): 22 min on 16 vCPUs (Intel Xeon).", "BoltzTraP2, band interpolation and Boltzmann transport for one spin (38 atoms, 10 bands, 122 irreducible k-points): 2 s on 16 vCPUs (Intel Xeon).", "r²SCAN single point, 8 runs (spin-polarised): from 4.9 min to 15 min (both of those: 76 atoms, 32 k-points) on 16 vCPUs (Intel Xeon), summing to 64 min.", "Together these used 23 vCPU-hours."]}}